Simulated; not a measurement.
{"formula": "Ca2SnP", "space_group": "Cmcm", "property": "Mössbauer parameters", "of": {"nucleus": "119Sn"}, "method": {"name": "r²SCAN+rVV10", "program": "dft", "known_error": "In our tests its isomer shifts missed 27 measured ones by 0.12 mm/s on average, and its splittings were typically a quarter off, and too large for tin(II)."}, "notes": ["The parameters are for atoms at rest. Velocities are for the γ ray of 23.87 keV. The splitting has the sign of eQVzz, for the excited level's tabulated quadrupole moment Q of −132 mb (Stone, IAEA, INDC(NDS)-0833, 2021).", "The isomer shift is against CaSnO₃ or SnO₂, from the density at the nucleus by a straight line that is fitted to the measured shifts of 27 sites. How well it ranks similar crystals hasn't been tested.", "Spin–orbit coupling is left out, which can move the gradients at and beside Sn. In our tests it moved some heavy elements' by next to nothing, and Bi's in Bi₂Se₃ by over half."], "values": {"sites": {"Sn": {"isomer_shift_mm_per_s": 2.49, "quadrupole_splitting_mm_per_s": 0.51, "Vzz_1e21_V_per_m2": -6.03, "asymmetry": 0.28, "Vzz_axis": "along b (towards a neighbouring Ca)"}}}, "structure": {"cell": {"a": 4.093, "b": 20.269, "c": 5.408}, "sites": [["Ca", "4c", 0, 0.0933, 0.25], ["Ca", "4c", 0, 0.2856, 0.25], ["Sn", "4c", 0, 0.4558, 0.25], ["P", "4c", 0, 0.6866, 0.25]], "relaxed_in": "r²SCAN+rVV10", "starting_structure": "a calculated one from the Open Quantum Materials Database"}, "ground_state": {"method": "r²SCAN+rVV10", "program": "dft", "energy_above_hull_meV_per_atom": 110, "magnetic_order": "none"}, "notes_on_the_results": {"notes": ["By Löwdin's projections, Sn's valence shell holds 1.61 s and 2.79 p electrons, of which the p orbital along the axis of Vzz holds 0.97 electrons, and the two across it 0.91 each on average. These counts move charge from anions to cations, so they compare only between sites with like neighbours, and to about 0.03 electron. In our tests an imbalance of under 0.2 electron followed the gradient poorly. In a few test crystals an s electron was worth about +3.6 mm/s of shift, and a p electron −0.4."]}, "run_times": {"this_property": ["r²SCAN+rVV10 single point with electric field gradients, 2 runs (8 atoms): 13 s (960 k-points) and 15 s (1,800 k-points) on 16 vCPUs (AMD EPYC).", "r²SCAN+rVV10 single point (8 atoms, 400 k-points): 7 s on 16 vCPUs (AMD EPYC).", "Together these used 9.3 vCPU-minutes."]}}